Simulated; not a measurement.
{"formula": "Ba2Rh3PtSb4", "space_group": "P-4m2", "property": "orbital make-up of the electronic states", "method": {"name": "r²SCAN, with Löwdin's projections of the states", "program": "our DFT code", "known_error": "In our tests on 61 crystals, our DFT code and VASP agreed within 0.05 eV on a centre and 1 point on a share nine times in ten, but another choice of orbitals often changes a share by 10 to 60% of itself, and typically moves a centre by 0.1 eV, or by 0.3 for an early metal's d and 0.7 for a metal's p."}, "notes": ["Our DFT code projects the states on free atoms' orbitals, made orthogonal by Löwdin's method, and our own script averages over energy, so counts and shares are approximate.", "A shell's centre is the mean energy of the middle 80% of its filled states, over all its element's atoms, and its marks are the means around their 10% and 90% points. Its count includes its share of the bonds, so a formally empty shell has one too.", "Energies are from the Fermi level, and states are counted down to −12 eV, or −17 for Ba 5p, Sb 5s and Sb 5p. A shell may have gaps between its marks, so its centre is a mean and needn't be a level. Weight in a distant band can pull a mark far out, and the centre too.", "Densities of states are of both spins, and are converged to about 5%, except beside narrow peaks and in dips. Those at the Fermi level are averaged over about 0.1 eV, so beside a steep edge they take in its tail.", "The rest of the states lies in shells that aren't named, such as most elements' outer s, or in no orbital, as between the atoms. Most metals' empty p shells aren't projected on, so their neighbours' counts and shares take in part of that weight.", "The empty d shell of Ba is projected on for the shares, and not for the counts.", "The d shell of Ba is wide enough to take in part of the neighbours' states, so its weight at the Fermi level can be too high.", "These states are calculated without spin–orbit coupling, which would split Ba 5p, Pt 5d and Sb 5p."], "structure": {"cell": {"a": 4.724, "c": 10.517}, "sites": [["Ba", "2g", 0, 0.5, 0.2495], ["Rh", "1a", 0, 0, 0], ["Rh", "2g", 0, 0.5, 0.6178], ["Pt", "1b", 0.5, 0.5, 0], ["Sb", "1c", 0.5, 0.5, 0.5], ["Sb", "1d", 0, 0, 0.5], ["Sb", "2g", 0, 0.5, 0.8751]], "relaxed_in": "r²SCAN", "starting_structure": "a calculated one from the Alexandria database"}, "values": {"filled_shells": {"Ba 5p": {"electrons_per_atom": 6.0, "centre_eV": -13.32, "lower_mark_eV": -13.5, "upper_mark_eV": -12.1}, "Rh 4d": {"electrons_per_atom": 8.6, "centre_eV": -2.27, "lower_mark_eV": -4.2, "upper_mark_eV": -0.8}, "Pt 5d": {"electrons_per_atom": 9.2, "centre_eV": -3.38, "lower_mark_eV": -4.8, "upper_mark_eV": -1.6}, "Sb 5s": {"electrons_per_atom": 1.6, "centre_eV": -9.83, "lower_mark_eV": -11.1, "upper_mark_eV": -5.2}, "Sb 5p": {"electrons_per_atom": 3.6, "centre_eV": -3.45, "lower_mark_eV": -5.8, "upper_mark_eV": -0.6}}, "states_at_the_fermi_level_per_eV_per_atom": 0.55, "mean_states_per_eV_per_atom_in_ranges_from_the_fermi_level": {"−1.5 to 0 eV": 0.7, "−0.3 to 0 eV": 0.6, "0 to 0.3 eV": 0.55, "0 to 1.5 eV": 0.42}, "shares_at_the_fermi_level_percent": {"Rh 4d": 35, "Sb 5p": 32, "Ba 5d": 16, "Pt 5d": 8, "Sb 5s": 3, "the rest": 6}, "states_at_the_fermi_level_per_eV_per_atom_of_its_element": {"Ba 5d": 0.44, "Rh 4d": 0.64, "Pt 5d": 0.43, "Sb 5s": 0.037, "Sb 5p": 0.44}}, "ground_state": {"method": "r²SCAN", "program": "our DFT code", "energy_above_hull_meV_per_atom": 43, "magnetic_order": "none"}, "notes_on_the_results": {"notes": ["Within 1.5 eV of the Fermi level the density of states, per eV and atom and averaged over about 0.1 eV, is highest (0.89) at −0.45 eV. Within 1.5 eV of the Fermi level it is lowest (0.27) at +1.15 eV."]}, "run_times": {"this_property": ["Our DFT code, r²SCAN single point with density of states, 2 runs (10 atoms, 256 k-points, 1,372-point k-mesh for the density of states): 39 s each on 16 vCPUs (AMD EPYC).", "Of these, the runs added for the analysis of the shells (methods run: r²SCAN) used 10 vCPU-minutes.", "Of these, the runs added for the analysis of the Fermi level (methods run: r²SCAN) used 10 vCPU-minutes.", "A calculation may also rest on runs that weren't added for it."]}}